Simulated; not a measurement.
{"formula": "Cs2PdSb2", "space_group": "Cmcm", "property": "dielectric response", "method": {"name": "r²SCAN perturbation theory for the field, and r²SCAN+rVV10 finite displacements for the vibrations, at 0 K", "program": "dft", "known_error": "In our tests against measurements, in r²SCAN, electronic permittivities over 5, in transition metals' compounds, were typically 16% too high (12 crystals), and static ones under 20 in those compounds were 13% off (10, mostly measured at room temperature)."}, "notes": ["In our tests on crystals that have gaps under 1.5 eV and no Pb or Bi, the electronic permittivity was up to 40% off.", "The indices and the reflectance, at normal incidence, hold well below the gap and above the vibrations, and the polarisability is by Clausius and Mossotti's relation. A single permittivity is a mean over directions, and the single index and the reflectance follow from the mean electronic permittivity. The principal indices are listed lowest first, and the birefringence is their spread.", "Tensors have x along a and y in the plane of a and b, and a Born tensor is that of the atom at its site's listed position, with a row for each direction of the field. An element's sites are numbered in the structure's order.", "The listed frequencies are harmonic, at Γ and transverse, with each degenerate set given once. Stability away from Γ wasn't calculated.", "The values leave out spin–orbit coupling.", "The remaining notes are on the crystal's structure and ground state.", "Without spin–orbit coupling, a narrow gap in r²SCAN+rVV10 of a compound of Sb, Te, Hg or Tl can be too wide as well as too narrow."], "caution": "Some of these results are doubtful; see the notes after them.", "values": {"static_permittivity": 12.1, "electronic_permittivity": 7.84, "ionic_permittivity": 4.27, "refractive_index": 2.8, "principal_refractive_indices": [2.55, 2.685, 3.132], "birefringence": 0.583, "reflectance_below_the_gap": 0.224, "electronic_polarisability_Å3_per_formula_unit": 31.9, "static_permittivity_tensor": [[13.1, 0, 0], [0, 9.54, 0], [0, 0, 13.7]], "electronic_permittivity_tensor": [[7.21, 0, 0], [0, 6.5, 0], [0, 0, 9.81]], "born_charges_e": [{"site": "Cs1", "mean": 1.3, "tensor": [[0.8, 0, 0], [0, 1.67, 0], [0, 0, 1.43]]}, {"site": "Cs2", "mean": 1.4, "tensor": [[1.8, 0, 0], [0, 1.1, 0], [0, 0, 1.31]]}, {"site": "Pd", "mean": -0.44, "tensor": [[0.52, 0, 0], [0, -0.61, -0.42], [0, 0.6, -1.24]]}, {"site": "Sb", "mean": -1.13, "tensor": [[-1.56, 0.71, 0], [1.34, -1.08, 0], [0, 0, -0.75]]}], "infrared_active_frequencies_cm-1": [37, 42, 48, 56, 64, 68, 69, 77, 88, 130, 150, 203, 226], "permittivity_that_each_adds": [1.03, 0.58, 0.28, 0.59, 0.46, 0.16, 0.4, 0.26, 0.25, 0.17, 0.04, 0.01, 0.03], "other_optical_frequencies_cm-1": [35, 39, 40, 44, 47, 60, 68, 69, 98, 107, 117, 125, 127, 204], "highest_polar_longitudinal_frequency_cm-1": 228}, "structure": {"cell": {"a": 7.532, "b": 15.06, "c": 6.772}, "sites": [["Cs", "4c", 0, 0.1988, 0.25], ["Cs", "4c", 0, 0.6036, 0.25], ["Pd", "4a", 0, 0, 0], ["Sb", "8g", 0.1851, 0.8992, 0.25]], "relaxed_in": "r²SCAN+rVV10", "starting_structure": "a calculated one from the Materials Project"}, "ground_state": {"method": "r²SCAN+rVV10", "program": "dft", "energy_above_hull_meV_per_atom": 0, "magnetic_order": "none"}, "notes_on_the_results": {"notes": ["The least direct gap is only 1.12 eV in r²SCAN+rVV10, whose gaps are usually too narrow, so the electronic permittivity and the figures that grow with it may be too large. In our tests r²SCAN's ε∞ was 7% above measurement in GaAs, but 29% in Cu₂O, whose band edge has d states.", "Of the 4.27 that the ions add to the mean permittivity, 1.03 comes from the vibration at 37 cm⁻¹ (kinetic energy 41% Sb, 33% Pd and 26% Cs), 0.59 from that at 56 cm⁻¹ (50% Cs and 49% Sb) and 0.58 from that at 42 cm⁻¹ (88% Cs). The polar vibrations' mean frequency, weighted by what each adds and taken over inverse squares, is 50 cm⁻¹.", "The lowest optical vibration's kinetic energy is 51% Sb and 49% Cs, and the highest one's 52% Pd and 48% Sb.", "The structure's symmetry forbids piezoelectricity."]}, "run_times": {"this_property": ["r²SCAN+rVV10 finite-difference Γ-point phonons with their ground state (10 atoms, 72 k-points): 79 s on 16 vCPUs (Intel Xeon).", "r²SCAN DFPT permittivity and Born charges with their ground state (10 atoms, 72 k-points, 7×7×7 k-mesh for the density and further k-points of its own for the field's response): 90 s on 16 vCPUs (AMD EPYC).", "Together these used 45 vCPU-minutes."]}}